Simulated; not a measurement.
{"formula": "YRh3Ge2", "space_group": "P6_3/mmc", "property": "Bader charges", "method": {"name": "r²SCAN, with Bader's analysis of the density", "program": "our DFT code", "known_error": "In our tests on over 100 crystals, our DFT code's and VASP's mean charges of an element differed by 0.01 e in the median, and by about 0.3 e at most, in perchlorates, where our DFT code's match a calculation with all the electrons."}, "notes": ["Sites are numbered by element in the order of the structure's list, and are given only where an element's atoms differ by 0.05 e or more.", "A Bader charge is not an oxidation state: in a salt it's usually smaller, and in an alloy it also counts how the atoms share the space.", "Our own script averages the atoms' charges, and gives any maximum of the density on a bond between two like atoms of a non-metal or metalloid to those atoms.", "Electrons between the atoms, as in an electride, count as an atom's unless the density has a maximum there."], "structure": {"cell": {"a": 4.286, "c": 12.278}, "sites": [["Y", "2b", 0, 0, 0.25], ["Rh", "2a", 0, 0, 0], ["Rh", "4f", "1/3", "2/3", 0.1158], ["Ge", "4f", "1/3", "2/3", 0.5888]], "relaxed_in": "r²SCAN", "starting_structure": "a calculated one from the Alexandria database"}, "values": {"mean_charges_e": {"Y": 1.79, "Rh": -0.71, "Ge": 0.17}, "charges_of_unlike_sites_e": {"Rh1": -0.37, "Rh2": -0.87}, "mean_basin_volumes_Å3": {"Y": 14.1, "Rh": 17.9, "Ge": 15.0}}, "ground_state": {"method": "r²SCAN", "program": "our DFT code", "energy_above_hull_meV_per_atom": 37, "magnetic_order": "none"}, "notes_on_the_results": {"notes": ["The remaining notes are on the crystal's structure and ground state.", "The crystal lies 37 meV per atom above another structure of this formula, one built by analogy with a form of YRh₃Si₂, in space group Imma."]}, "run_times": {"this_property": ["Our DFT code, r²SCAN single point with Bader charges (12 atoms, 576 k-points): 50 s on 4 vCPUs (Intel Xeon)."]}}